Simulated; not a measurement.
{"formula": "Ca5MnBr12", "space_group": "C2/m", "property": "orbital make-up of the electronic states", "method": {"name": "r²SCAN+U+rVV10 (U = 1.7 eV on Mn), with Löwdin's projections of the states", "program": "our DFT code", "known_error": "In our tests on eleven compounds of Cr to Ni, VASP's U, which acts on other orbitals than our DFT code's, gave the d states 1 to 9 points more of the valence edge, in one made the lowest empty state another band's, and moved the d states' centre up by up to 0.4 eV and the anion's p down by up to 0.6 in the five where those were compared, while another choice of orbitals often changes a share by 10 to 60% of itself."}, "notes": ["Our DFT code projects the states on free atoms' orbitals, made orthogonal by Löwdin's method, and our own script averages over energy, so counts and shares are approximate.", "A shell's centre is the mean energy of the middle 80% of its filled states, over all its element's atoms, and its marks are the means around their 10% and 90% points. Its count includes its share of the bonds, so a formally empty shell has one too.", "Energies are from the valence-band top, and states are counted down to −12 eV, or −17 for Br 4p. A shell may have gaps between its marks, so its centre is a mean and needn't be a level. Weight in a distant band can pull a mark far out, and the centre too.", "The U lowers the filled states of the shell that it acts on and raises the empty ones, so these figures depend on its size.", "The shares of the highest filled and the lowest empty state are means over any states that are degenerate with them. Those within 0.3 eV can differ, since a flatter band nearby can outweigh that state.", "The rest of the states lies in shells that aren't named, such as most elements' outer s, or in no orbital, as between the atoms. Most metals' empty p shells aren't projected on, so their neighbours' counts and shares take in part of that weight.", "The empty d shell of Ca is projected on for the shares, and not for the counts.", "The d shell of Ca is wide enough to take in part of the neighbours' states, so its weight in the filled states can be too high.", "These states are calculated without spin–orbit coupling, which would split Br 4p.", "The remaining notes are on the crystal's structure and ground state.", "In our tests on five chlorides and bromides, the gap in r²SCAN with a U was up to 1.5 eV too narrow.", "r²SCAN+U+rVV10 can choose the wrong magnetic order, or give one to a crystal that really has none."], "caution": "The crystal's structure or ground state is in some doubt; see the notes after the results.", "values": {"filled_shells": {"Mn 3d": {"electrons_per_atom": 5.2, "centre_eV": -2.97, "lower_mark_eV": -3.6, "upper_mark_eV": -0.9}, "Br 4p": {"electrons_per_atom": 5.7, "centre_eV": -1.58, "lower_mark_eV": -2.6, "upper_mark_eV": -0.8}}, "shares_within_0.3_eV_of_the_valence_band_top_percent": {"Br 4p": 78, "Mn 3d": 20, "Ca 3d": 1, "the rest": 1}, "shares_within_0.3_eV_of_the_conduction_band_bottom_percent": {"Mn 3d": 80, "Ca 3d": 11, "Br 4p": 2, "the rest": 7}, "shares_of_the_highest_filled_state_percent": {"Br 4p": 78, "Mn 3d": 21, "Ca 3d": 1, "the rest": 1}, "shares_of_the_lowest_empty_state_percent": {"Mn 3d": 64, "Ca 3d": 25, "Br 4p": 2, "the rest": 9}, "other_spins_edge_below_the_valence_band_top_eV": 0.23, "other_spins_edge_above_the_conduction_band_bottom_eV": 0.2, "top_and_bottom_have_opposite_spins": true}, "structure": {"cell": {"a": 7.205, "b": 12.479, "c": 12.752, "beta": 79.15}, "sites": [["Ca", "2a", 0, 0, 0], ["Ca", "4g", 0, 0.3334, 0], ["Ca", "4h", 0, 0.1667, 0.5], ["Mn", "2d", 0, 0.5, 0.5], ["Br", "4i", 0.1448, 0, 0.6213], ["Br", "4i", 0.2904, 0, 0.1269], ["Br", "8j", 0.117, 0.3426, 0.6213], ["Br", "8j", 0.2086, 0.167, 0.873]], "relaxed_in": "r²SCAN+U+rVV10 (U = 1.7 eV on Mn)", "starting_structure": "a calculated one from the Alexandria database"}, "ground_state": {"method": "r²SCAN+U+rVV10", "program": "our DFT code", "energy_above_hull_meV_per_atom": 8, "magnetic_order": "ferromagnetic", "kind_of_order_is_decided_in_this_method": false}, "notes_on_the_results": {"notes": ["The remaining notes are on the crystal's structure and ground state.", "The magnetic order is undecided, since the lowest states are too close to rank with confidence. The spins lie 7.2 Å or more apart and hardly couple, so they would be paramagnetic at all but the lowest temperatures.", "The gap depends on the order: in r²SCAN+U+rVV10 and on the same k-points, another state, with opposed spins and no net moment, has a gap that is 0.10 eV wider."]}, "run_times": {"this_property": ["Our DFT code, r²SCAN+U+rVV10 single point with density of states, 2 runs (18 atoms, 48 k-points, 405-point k-mesh for the density of states, spin-polarised): 60 s to 2.6 min each on 16 vCPUs.", "Of these, the runs added for the analysis of the shells (methods run: r²SCAN+U+rVV10) used 16 vCPU-minutes.", "Of these, the runs added for the analysis of the band edges (methods run: r²SCAN+U+rVV10) used 41 vCPU-minutes.", "A calculation may also rest on runs that weren't added for it."]}}